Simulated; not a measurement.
{"property": "binding of a point defect to a dislocation", "host": "InP", "host_structure": "zinc-blende", "dislocation": "perfect screw dislocation", "burgers_vector": "1/2⟨110⟩, 4.18 Å long", "line": "⟨110⟩", "form": "glide set, reconstructed with a double period, which in r²SCAN lies 0.01 eV/Å above the lowest form found", "defect": "Cu in place of In", "series": ["Substitutes for In, and its vacancy, at the perfect screw dislocation (glide set) in InP, by defect", "Cu in place of In at the dislocations of InP, by dislocation"], "definition": "The defect's energy in the perfect crystal less that at its best place found at the core, each over the same cell without it, so that a positive value means attraction. The defect is defined by the atoms added and removed, and may take any shape. The main value has the Fermi level at the middle of each method's own gap, and on each side the charge that HSE06 makes stable there, among those found. The cores' own bands keep their filling.", "cell": "A periodic cell of 576 atoms, 16.7 Å long along the line, has two straight dislocations of opposite sign. Each lies 20 Å from the nearest other, and the cell was strained to cancel its mean stress, except along the line. They were begun undissociated, and the cell is too small for widely split partials. One dislocation takes the defect.", "method": "Plane-wave PAW DFT in our DFT code, at 0 K, with no vibrations or spin–orbit coupling. Every run has a cutoff of 330 eV (the middle of its fade, and below the program's default for many elements) and Gaussian smearing of 0.01 eV. r²SCAN relaxed the structures, at its own lattice. The values in HSE06 and a dielectric-dependent r²SCAN hybrid (10.3% exact exchange, which is 1/ε∞ in r²SCAN) are single points on those. Each supercell's energy follows our DFT code's search for lower electronic states, magnetic ones included. The reference is a perfect supercell of 576 atoms with the same length along the line. Forces are under 0.02 eV/Å, at the k-point (¼, ¼, ¼). Charged cells have Kumagai and Oba's correction, with r²SCAN's static permittivity (a mean of 12.7), and the two cells are aligned by the potential at the atoms farthest from the cores. A charge counts only where our own test finds its carriers bound to the defect, and not spread through the cell or along a core. A carrier that only a hybrid's own relaxation would trap is missed.", "search": "At the core the learned potential PET-MAD made 64 relaxations, from unlike sites and from random leaps. At each charge of the main search another learned potential relaxed 44 starts. DFT relaxed 22 structures: the lowest of those and some sites picked for their strain or bonding, and at other charges its own lowest and some with a bond opened. The perfect crystal was searched likewise, with 7 in DFT.", "known_errors": "This kind of calculation missed its small check against measurements. In Si, r²SCAN binds neutral O 44% and neutral B 90% more strongly than measured, and neutral Au 53% more weakly, though measurements average over sites. A weaker check of sites, mostly against images of nitride alloys, passed with 9 of 10: in eight cases in GaN, AlN and diamond (four from one experiment) r²SCAN puts the solute on the observed side of the core, as its size alone would, and in GaN it picks the dislocation that gathers more Al, but not the one that gathers more Mg. Binding energies in other hosts, and the charge levels, are unchecked. In 15 repeats, a cell with 1.8 times the atoms changed r²SCAN's binding by 0.025 eV (3%) on average, and by up to 0.08 eV (20%) for a charged dopant in GaAs. In 5, a longer line changed it by 0.016 eV (1%) on average. In 29 random cases, two searches from different seeds, one twice as wide and neither with exchanges of atoms, gave main values within 0.05 eV in 25. For a vacancy and an interstitial in SiC they differed by 0.6 and 0.7 eV (19 and 66%). In 6 cases the energy at some charge differed by over 0.1 eV, so the other charges and the levels are less sure. On 67 bindings in 14 semiconductors, r²SCAN in VASP differed by 0.024 eV (2%) on average, and at most by 0.18 eV (43%), for Cu in InP. That leaves out five in which VASP ended in another spin state, and those in which it gave no value. In 58 tests of r²SCAN, PBEsol and RPBE on small cells, these settings gave forces within 0.5% of those at 600 eV with the default cores.", "charge": {"at_the_core": 0, "in_the_perfect_crystal": -2}, "binding_energy_eV": {"r²SCAN": 1.3, "HSE06": 1.71, "dielectric-dependent r²SCAN hybrid": 1.5}, "agreement": "All find attraction. They span 0.41 eV, or 27% of their mean size.", "by_charge": {"+2": {"r²SCAN at the core": "3 P at 2.24–2.25 Å, 0.0 μB, but not stable while the clean core is neutral, so the core itself may hold these carriers", "r²SCAN in the perfect crystal": "leaves holes in a band"}, "+1": {"r²SCAN at the core": "3 P at 2.21–2.25 Å, 1.0 μB, but not stable while the clean core is neutral, so the core itself may hold these carriers", "r²SCAN in the perfect crystal": "4 P at 2.32–2.33 Å, 3.0 μB"}, "0": {"r²SCAN at the core": "3 P at 2.22–2.23 Å, 0.0 μB", "r²SCAN in the perfect crystal": "4 P at 2.31–2.34 Å, 2.0 μB", "binding_eV": {"r²SCAN": 1.62, "HSE06": 2.2}}, "−1": {"r²SCAN at the core": "3 P at 2.23–2.24 Å, 1.0 μB, and metastable, as freeing carriers to a band gains 0.10 eV", "r²SCAN in the perfect crystal": "4 P at 2.33 Å, 1.0 μB"}, "−2": {"r²SCAN at the core": "3 P at 2.22–2.24 Å, 0.0 μB", "r²SCAN in the perfect crystal": "4 P at 2.31 Å, 0.0 μB", "binding_eV": {"r²SCAN": 0.23, "HSE06": 0.27}}}, "charge_levels": {"about": "Transitions between the charges that count, in eV above the perfect crystal's valence edge, so with no shallow, hydrogen-like ones. HSE06 has only the charges that r²SCAN makes stable in or near its gap, at the core or in the crystal. The core's are given only within the window in which the clean core stays neutral, as judged by the clean array's bands and by opening a bond to trap two carriers.", "r²SCAN": {"crystal's_gap": 1.03, "in_the_perfect_crystal": {"0/−1": 0.2, "−1/−2": 0.51}, "window": [0.25, 0.93], "at_the_core": "none found", "binding_eV_with_the_Fermi_level_at_the_window's_ends": [1.57, 0.47]}, "HSE06": {"crystal's_gap": 1.36, "in_the_perfect_crystal": {"0/−1": 0.21, "−1/−2": 0.65}, "window": [0.55, 1.25], "at_the_core": "none found", "binding_eV_with_the_Fermi_level_at_the_window's_ends": [1.86, 0.56]}}, "by_place": {"about": "r²SCAN's binding at each unlike place that it relaxed, with the charge 0 there and in the perfect crystal.", "columns": ["x from the core's middle (Å)", "y", "the clean site's volume (% over the crystal's)", "nearest atoms", "binding (eV)"], "rows": [[-1.5, 1.0, 10.8, "3 P at 2.22–2.23 Å, with 0 μB, for 2 in the crystal", 1.62], [-1.5, 1.1, 11.0, "3 P at 2.23 Å, with 0 μB, for 2 in the crystal", 1.6], [-1.6, 1.1, 10.8, "3 P at 2.22–2.24 Å, with 0 μB, for 2 in the crystal", 1.08], [-1.6, 1.1, 11.0, "3 P at 2.22–2.24 Å, with 0 μB, for 2 in the crystal", 0.89], [2.6, 0.7, 5.9, "4 P at 2.31–2.53 Å, with 0 μB, for 2 in the crystal", 0.51], [-4.9, 0.8, -2.7, "4 P at 2.29–2.36 Å, with 0 μB, for 2 in the crystal", 0.28], [10.0, -9.5, 0.1, "4 P at 2.32 Å, with 0 μB, for 2 in the crystal", 0.03, "between the dislocations"]]}, "structures_in_r²SCAN": {"about": "Of the main states. Atoms are given in Å from the guest, with z along the line, and at the core y normal to {111}. The crystal's nearest neighbours are 2.56 Å apart. A Löwdin charge depends on its basis, and suits only a comparison of the two places.", "clean_core": {"period_ang": 8.35, "in_8.35_ang_of_line": {"rings_of_3_4_5_or_7_atoms": {"5": 4, "7": 8}, "atoms_without_their_four_usual_neighbours": {"In bonded to 1 In and 3 P": 2, "P bonded to 3 In and 1 P": 2}}, "shortest_and_longest_bonds_ang": {"In–P": [2.52, 2.69], "P–P": [2.26, 2.26], "In–In": [2.95, 2.95]}, "least_and_greatest_bond_angle_deg": [90, 128]}, "at_the_core": {"ang_from_the_core's_middle": 1.9, "clean_site's_Voronoi_volume_percent_over_the_crystal's": 10.8, "clean_site's_neighbours": {"In": 1, "P": 3}, "electron's_potential_energy_at_the_clean_site_over_the_far_atoms'_eV": 0.17, "nearest_atoms": "3 P at 2.22–2.23 Å", "ang_off_its_site": 0.98, "host_atoms_that_moved_over_0.3_bonds": 1, "Lowdin_charge_e": 0.69, "moment_added_to_the_cell_muB": 0.0, "atoms": ["Cu 0.00 0.00 0.00", "P -1.81 -1.01 0.81", "P 0.29 2.21 -0.11", "P 1.73 -1.22 -0.72", "In -3.09 -0.20 -1.32", "P 1.96 -1.33 -2.95", "In -0.92 3.15 1.94", "In -0.92 3.22 -2.07", "In 3.96 -0.36 0.49", "In 2.65 3.09 -0.60", "In 1.77 -3.73 -0.18", "P -1.99 -1.04 -3.48", "In -1.85 -3.53 1.27", "In -3.27 -0.19 2.68", "In 0.25 -0.10 -4.41", "P -3.31 2.34 -1.78", "P -0.64 -4.49 -0.73"]}, "in_the_perfect_crystal": {"nearest_atoms": "4 P at 2.31 Å", "ang_off_its_site": 0.0, "host_atoms_that_moved_over_0.3_bonds": 0, "Lowdin_charge_e": 0.76, "moment_added_to_the_cell_muB": 0.0, "charge_correction_eV": 0.22, "atoms": ["Cu 0.00 0.00 0.00", "P -2.18 -0.77 0.00", "P 1.09 -0.77 -1.89", "P 0.00 2.31 0.00", "P 1.09 -0.77 1.89", "In -2.39 -3.29 0.00", "In -3.54 -0.03 -2.00", "In -3.54 -0.03 2.00", "In -1.15 3.35 2.00", "In -1.15 3.35 -2.00", "In 1.20 -3.29 -2.07", "In 1.20 -3.29 2.07", "In 2.31 3.35 0.00", "In 3.50 -0.03 2.07", "In 3.50 -0.03 -2.07", "In 0.05 -0.03 -4.08", "In 0.05 -0.03 4.08"]}}, "run_times": ["r²SCAN relaxation of the host alone in the dipole's cell, with a search for lower electronic states, in our DFT code (576 atoms): 54 s on one H200.", "a search of a defect's sites and shapes, with the learned potential PET-MAD, 2 runs (576 atoms): 194 to 299 s each on 16 vCPUs (AMD EPYC, Intel Xeon).", "r²SCAN relaxation of the defect in the dipole's cell, with a search for lower electronic states, in our DFT code, 22 runs (576 atoms): 72 to 285 s each on one H100.", "relaxations with a learned potential, and not DFT, 10 runs (576 atoms): 4 to 9 s each on one shared H100.", "r²SCAN relaxation of the host after the guest has left, in the dipole's cell, with a search for lower electronic states, in our DFT code, 4 runs (576 atoms): 58 to 83 s each on one H100.", "HSE06 single point of the defect in the dipole's cell, with a search for lower electronic states, in our DFT code, 3 runs (576 atoms): 147 to 151 s each on one H100.", "HSE06 single point of the host alone in the dipole's cell, with a search for lower electronic states, in our DFT code (576 atoms): 109 s on one H200.", "r²SCAN relaxation of carriers that the clean core traps, in the dipole's cell, with a search for lower electronic states, in our DFT code, 3 runs (576 atoms): 59 to 450 s each on one H200.", "r²SCAN relaxation of carriers that the clean core traps, in the dipole's cell, with a search for lower electronic states, in our DFT code (576 atoms): 65 s on one H100.", "HSE06 single point of carriers that the clean core traps, in the dipole's cell, with a search for lower electronic states, in our DFT code, 2 runs (576 atoms): 107 to 114 s each on one H200.", "dielectric-dependent r²SCAN hybrid single point of the defect in the dipole's cell, with a search for lower electronic states, in our DFT code (576 atoms): 184 s on one H100.", "dielectric-dependent r²SCAN hybrid single point of the host alone in the dipole's cell, with a search for lower electronic states, in our DFT code (576 atoms): 151 s on one H100.", "r²SCAN relaxation of the host alone in the perfect supercell, with a search for lower electronic states, in our DFT code (576 atoms): 46 s on one H100.", "r²SCAN relaxation of the defect in the perfect supercell, with a search for lower electronic states, in our DFT code, 7 runs (576 atoms): 73 to 548 s each on one H100.", "HSE06 single point of the defect in the perfect supercell, with a search for lower electronic states, in our DFT code, 4 runs (576 atoms): 151 to 304 s each on one H100.", "HSE06 single point of the host alone in the perfect supercell, with a search for lower electronic states, in our DFT code (576 atoms): 111 s on one H200.", "dielectric-dependent r²SCAN hybrid single point of the defect in the perfect supercell, with a search for lower electronic states, in our DFT code (576 atoms): 174 s on one H100.", "dielectric-dependent r²SCAN hybrid single point of the host alone in the perfect supercell, with a search for lower electronic states, in our DFT code (576 atoms): 148 s on one H200."]}